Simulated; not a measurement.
{"formula": "Ba4RhGa3", "space_group": "Pmm2", "property": "plasma frequency and Fermi velocity", "method": {"name": "r²SCAN", "program": "The DFT code and BoltzTraP2 26.3.1", "known_error": "In our tests on 28 metals, its plasma frequencies missed the measured ones by 13% in the median and were mostly too high, most of all in the magnets Fe and FeSn, at 1.7 and 2.6 times the measured."}, "notes": ["BoltzTraP2 interpolated the bands from 936 irreducible k-points. The sums over the Fermi surface are at 300 K, without spin–orbit coupling. The plasma frequency is Drude's, unscreened. All electrons are taken to have one mean free path λ, which isn't calculated. Correlations that make electrons heavier are left out."], "values": {"plasma_frequency_eV": 2.06, "rms_fermi_velocity_1e5_m_per_s": 2.69, "resistivity_times_mean_free_path_1e-16_ohm_m2": 34.4, "lowest_plasma_frequency_eV": 1.37, "highest_plasma_frequency_eV": 2.57, "resistivity_times_mean_free_path_along_best_axis_1e-16_ohm_m2": 25.6, "resistivity_times_mean_free_path_along_worst_axis_1e-16_ohm_m2": 59.0}, "structure": {"cell": {"a": 4.502, "b": 5.002, "c": 11.992}, "sites": [["Ba", "1a", 0, 0, 0], ["Ba", "1b", 0, 0.5, 0.4791], ["Ba", "1c", 0.5, 0, 0.7061], ["Ba", "1d", 0.5, 0.5, 0.2038], ["Rh", "1a", 0, 0, 0.307], ["Ga", "1b", 0, 0.5, 0.7978], ["Ga", "1c", 0.5, 0, 0.3939], ["Ga", "1d", 0.5, 0.5, 0.9061]], "relaxed_in": "r²SCAN", "starting_structure": "a calculated one from the Alexandria database"}, "ground_state": {"method": "r²SCAN", "program": "dft", "energy_above_hull_meV_per_atom": 59, "magnetic_order": "none"}, "notes_on_the_results": {"notes": ["The plasma frequency is 2.57 eV along a, 2.08 along b and 1.37 along c, with a root mean square of 2.06. On their own k-mesh, these sums have 0.76 states per eV and atom at the Fermi level.", "The resistivity times λ is 25.6 × 10⁻¹⁶ Ω m² along a, 32.0 along b and 59.0 along c, with a harmonic mean of 34.4."]}, "run_times": {"this_property": ["r²SCAN single point with band energies (8 atoms, 168 k-points, bands at 64 k-points): 33 s on 4 vCPUs (AMD EPYC).", "r²SCAN single point with band energies, 6 runs (8 atoms, 168 k-points): from 13 s (bands at 150 k-points) to 42 s (bands at 936 k-points) on 16 vCPUs (AMD EPYC), summing to 2.4 min.", "BoltzTraP2, band interpolation and Boltzmann transport, 4 runs (8 atoms, 6 bands): from 2 s (64 irreducible k-points) to 6 s (936 irreducible k-points) on 4 vCPUs (Intel Xeon), summing to 13 s.", "Together these used 41 vCPU-minutes."]}}